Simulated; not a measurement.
{"material": "Sr(001) on LaB₆(111) (calcium hexaboride structure)", "family": "metal films on borides", "design": {"metal": "Sr(001)", "substrate": "LaB6(111)"}, "interface": "Sr(001) on LaB₆(111) (calcium hexaboride structure)", "metal_structure": "fcc", "model": "A clean film on a clean face, at 0 K. It is strained to a common cell with at least six of its atoms to a layer, and never to a smaller one or a multiple of that, even where the two lattices match, so it usually meets the face at many different sites. The work of adhesion is the work to part them, or twice the metal's surface energy if that is less. The contact angle follows from it by the Young–Dupré equation.", "method": "r²SCAN+rVV10 with PAW at 450 eV, in the DFT code. The learned potential PET-MAD searched for the face's reconstruction and the film's placing, and DFT relaxed the lowest that it found, with the ceramic's lower half held and the film's outer layers rigid. There is no dipole correction. Each material's crystal and surface energy, and an insulator's band edges, were calculated once beforehand, and aren't among this design's timed runs.", "check_against_measurements": {"summary": "The work of adhesion was compared with published wetting, mostly read at second hand (Samsonov 1973, Passerone 2006 and 2007, and others). Nearly all is of liquid drops, whose works were divided by 0.78, the median ratio of the liquids' measured tensions to the calculated surface energies. On 18 pairs, changes were 1.21 J/m² off, against 1.36 for predicting none. All 18 were calculated to wet fully, though 13 were measured at over 90°, perhaps on oxidised faces. Each value is then twice the metal's surface energy, whatever the substrate. With one disputed pair, Cu on TiB₂, the method is no better than predicting no change. The height is unchecked. Those pairs are all on TiB₂, ZrB₂ and HfB₂, so the other borides are unchecked, as are films of Sb, Bi and compounds.", "properties": {"work of adhesion": {"bar": "missed, with an error in a change of 1.21 J/m² where at most 0.45 was allowed, and 55% of signs right where 80% were needed", "least_change_taken_as_resolved": "1.3 J/m²"}}}, "known_limit": "The work to part is the strained film's, while the metal's surface energy is the unstrained one. The contact angle, the cap on the work of adhesion and any interface energy therefore mix the two, and may be biased where the strain changes the film's area by over 5%, as it does in this cell. The size of that bias wasn't calculated.", "work_of_adhesion_J_per_m2": 0.84, "work_to_part_J_per_m2": 1.17, "work_to_part_before_sides_relax_J_per_m2": 1.4, "work_to_part_by_PET_MAD_J_per_m2": 1.1, "given_back_as_sides_relax_J_per_m2": {"film": 0.15, "ceramic": 0.08}, "contact_angle_degrees": 0, "metal_surface_energy_J_per_m2": 0.42, "ceramic_surface_energy_mean_of_both_faces_J_per_m2": 1.83, "first_layer_above_highest_ceramic_atom_angstrom": 2.31, "first_layer_to_nearest_ceramic_atom": {"Sr–B": {"least_angstrom": 2.71, "mean_angstrom": 3.07, "film_atoms": 9, "film_atoms_near_the_least": 7, "near_means_within_angstrom": 0.35}, "Sr–La": {"least_angstrom": 3.37, "mean_angstrom": 3.98, "film_atoms": 9, "film_atoms_near_the_least": 3, "near_means_within_angstrom": 0.35}}, "in_the_top_angstrom_of_a_cell_of_the_bare_face": "6 B and 1 La", "area_angstrom2": 148.9, "film_principal_strains": [-0.0332, -0.0697], "angle_as_laid_between_film_shortest_in_plane_bond_and_face_shortest_repeat_degrees": 16.1, "k_mesh": [4, 1, 1], "crystals": ["LaB₆ is indexed in Pm-3m, with a = 4.147 Å, as DFT relaxed it. It started from the Crystallography Open Database's entry 2104747, which PET-MAD relaxed first."], "structure_relaxed_by_PET_MAD": {"cell_angstrom": [[5.864, 0.0, 0.0], [2.932, 25.394, 0.0], [0.0, 0.0, 30.954]], "elements": ["B", "B", "B", "B", "B", "B", "B", "B", "B", "B", "B", "B", "B", "B", "B", "La", "La", "La", "La", "La", "B", "B", "B", "B", "B", "B", "B", "B", "B", "B", "B", "B", "B", "B", "B", "B", "B", "B", "B", "B", "B", "B", "B", "B", "B", "B", "B", "B", "B", "B", "La", "La", "La", "La", "La", "B", "B", "B", "B", "B", "B", "B", "B", "B", "B", "B", "B", "B", "B", "B", "B", "B", "B", "B", "B", "B", "B", "B", "B", "B", "B", "B", "B", "B", "B", "La", "La", "La", "La", "La", "B", "B", "B", "B", "B", "B", "B", "B", "B", "B", "B", "B", "B", "B", "B", "B", "B", "B", "B", "B", "B", "B", "B", "B", "B", "B", "B", "B", "B", "B", "La", "La", "La", "La", "La", "B", "B", "B", "B", "B", "B", "B", "B", "B", "B", "B", "B", "B", "B", "B", "Sr", "Sr", "Sr", "Sr", "Sr", "Sr", "Sr", "Sr", "Sr", "Sr", "Sr", "Sr", "Sr", "Sr", "Sr", "Sr", "Sr", "Sr", "Sr", "Sr", "Sr", "Sr", "Sr", "Sr", "Sr", "Sr", "Sr", "Sr", "Sr", "Sr", "Sr", "Sr", "Sr", "Sr", "Sr", "Sr"], "positions_angstrom": [[6.673, 19.849, 5.5], [3.741, 24.928, 5.5], [3.741, 4.613, 5.5], [6.673, 9.692, 5.5], [3.741, 14.77, 5.5], [2.933, 16.17, 5.501], [5.865, 21.248, 5.501], [5.865, 0.933, 5.501], [2.933, 6.012, 5.501], [5.865, 11.091, 5.501], [5.057, 19.848, 5.502], [7.989, 24.927, 5.502], [2.125, 4.612, 5.502], [5.057, 9.691, 5.502], [2.125, 14.77, 5.502], [5.864, 16.929, 5.956], [2.932, 22.008, 5.956], [2.932, 1.693, 5.956], [5.864, 6.772, 5.956], [2.932, 11.85, 5.956], [7.925, 19.126, 6.272], [4.993, 24.204, 6.272], [4.993, 3.889, 6.272], [2.061, 8.968, 6.272], [4.993, 14.047, 6.272], [2.932, 17.616, 6.272], [5.864, 22.694, 6.272], [5.864, 2.379, 6.272], [2.932, 7.458, 6.272], [5.864, 12.537, 6.272], [3.804, 19.126, 6.273], [6.736, 24.204, 6.273], [0.872, 3.889, 6.273], [3.804, 8.968, 6.273], [6.736, 14.047, 6.273], [3.814, 18.113, 7.732], [6.746, 23.192, 7.732], [0.881, 2.876, 7.732], [3.814, 7.955, 7.732], [6.746, 13.034, 7.732], [2.932, 19.64, 7.731], [5.864, 24.719, 7.731], [5.864, 4.404, 7.731], [2.932, 9.483, 7.731], [5.864, 14.561, 7.731], [7.914, 18.113, 7.731], [4.982, 23.192, 7.731], [4.982, 2.877, 7.731], [2.05, 7.955, 7.731], [4.982, 13.034, 7.731], [2.934, 15.234, 8.316], [5.866, 20.313, 8.316], [2.934, 25.392, 8.316], [2.934, 5.076, 8.316], [5.866, 10.155, 8.316], [4.984, 17.437, 8.723], [7.917, 22.516, 8.723], [2.052, 2.201, 8.723], [4.984, 7.28, 8.723], [2.052, 12.358, 8.723], [5.864, 15.913, 8.723], [2.932, 20.992, 8.723], [2.932, 0.677, 8.723], [5.864, 5.756, 8.723], [2.932, 10.834, 8.723], [6.744, 17.437, 8.723], [3.812, 22.516, 8.723], [3.812, 2.201, 8.723], [0.88, 7.28, 8.723], [3.812, 12.358, 8.723], [6.742, 16.425, 10.165], [3.812, 21.502, 10.173], [3.811, 1.18, 10.172], [0.882, 6.263, 10.165], [3.811, 11.337, 10.185], [5.864, 17.951, 10.169], [2.931, 23.022, 10.166], [2.932, 2.708, 10.18], [5.863, 7.789, 10.178], [2.931, 12.863, 10.178], [4.988, 16.423, 10.165], [7.917, 21.5, 10.173], [2.054, 1.178, 10.172], [4.983, 6.262, 10.166], [2.053, 11.335, 10.184], [2.939, 18.624, 10.678], [5.868, 23.699, 10.723], [5.869, 3.346, 10.675], [2.936, 8.484, 10.784], [5.867, 13.547, 10.716], [2.059, 15.743, 11.137], [4.997, 20.832, 11.17], [4.992, 0.482, 11.15], [2.065, 5.59, 11.16], [4.991, 10.649, 11.192], [5.864, 19.316, 11.157], [2.931, 24.375, 11.15], [2.932, 4.077, 11.168], [5.862, 9.142, 11.194], [2.931, 14.236, 11.155], [3.806, 15.741, 11.137], [6.732, 20.83, 11.17], [0.874, 0.48, 11.15], [3.801, 5.589, 11.16], [6.736, 10.648, 11.192], [6.734, 19.812, 12.631], [3.802, 24.874, 12.637], [3.802, 4.584, 12.641], [6.726, 9.652, 12.701], [3.805, 14.757, 12.63], [2.933, 16.264, 12.585], [5.865, 21.316, 12.677], [5.866, 0.984, 12.618], [2.933, 6.1, 12.651], [5.864, 11.172, 12.656], [4.994, 19.813, 12.628], [7.926, 24.876, 12.636], [2.063, 4.586, 12.639], [4.998, 9.655, 12.699], [2.058, 14.758, 12.627], [5.864, 16.912, 12.913], [2.931, 22.008, 12.878], [2.932, 1.694, 12.941], [5.864, 6.662, 12.831], [2.931, 11.934, 12.931], [7.973, 19.097, 13.442], [5.041, 24.161, 13.447], [5.029, 3.85, 13.468], [2.108, 8.964, 13.53], [5.026, 14.049, 13.484], [2.932, 17.688, 13.395], [5.867, 22.725, 13.564], [5.868, 2.452, 13.322], [2.934, 7.521, 13.527], [5.866, 12.63, 13.405], [3.752, 19.101, 13.442], [6.686, 24.165, 13.446], [0.833, 3.855, 13.466], [3.747, 8.971, 13.528], [6.699, 14.053, 13.483], [8.78, 22.26, 16.502], [11.724, 19.918, 15.339], [8.786, 15.627, 15.295], [8.781, 27.615, 15.975], [11.712, 24.675, 16.159], [8.788, 33.933, 15.571], [11.719, 30.554, 15.341], [8.788, 38.475, 16.157], [11.721, 35.796, 16.306], [11.713, 21.956, 19.382], [8.782, 19.082, 19.0], [5.85, 16.369, 18.908], [11.713, 27.788, 19.136], [8.779, 24.928, 19.402], [11.718, 33.172, 19.228], [8.784, 30.596, 18.973], [11.712, 38.903, 19.248], [8.78, 35.974, 19.37], [8.776, 21.994, 22.421], [11.708, 19.173, 22.421], [8.776, 16.351, 22.421], [8.776, 27.638, 22.421], [11.708, 24.816, 22.421], [8.776, 33.281, 22.421], [11.708, 30.459, 22.421], [8.775, 38.924, 22.421], [11.708, 36.102, 22.421], [11.708, 21.994, 25.454], [8.776, 19.173, 25.454], [5.843, 16.351, 25.454], [11.708, 27.638, 25.454], [8.776, 24.816, 25.454], [11.708, 33.281, 25.454], [8.776, 30.459, 25.454], [11.708, 38.924, 25.454], [8.776, 36.102, 25.454]]}, "structure_relaxed_by_DFT": {"cell_angstrom": [[5.864, 0.0, 0.0], [2.932, 25.394, 0.0], [0.0, 0.0, 30.954]], "elements": ["B", "B", "B", "B", "B", "B", "B", "B", "B", "B", "B", "B", "B", "B", "B", "La", "La", "La", "La", "La", "B", "B", "B", "B", "B", "B", "B", "B", "B", "B", "B", "B", "B", "B", "B", "B", "B", "B", "B", "B", "B", "B", "B", "B", "B", "B", "B", "B", "B", "B", "La", "La", "La", "La", "La", "B", "B", "B", "B", "B", "B", "B", "B", "B", "B", "B", "B", "B", "B", "B", "B", "B", "B", "B", "B", "B", "B", "B", "B", "B", "B", "B", "B", "B", "B", "La", "La", "La", "La", "La", "B", "B", "B", "B", "B", "B", "B", "B", "B", "B", "B", "B", "B", "B", "B", "B", "B", "B", "B", "B", "B", "B", "B", "B", "B", "B", "B", "B", "B", "B", "La", "La", "La", "La", "La", "B", "B", "B", "B", "B", "B", "B", "B", "B", "B", "B", "B", "B", "B", "B", "Sr", "Sr", "Sr", "Sr", "Sr", "Sr", "Sr", "Sr", "Sr", "Sr", "Sr", "Sr", "Sr", "Sr", "Sr", "Sr", "Sr", "Sr", "Sr", "Sr", "Sr", "Sr", "Sr", "Sr", "Sr", "Sr", "Sr", "Sr", "Sr", "Sr", "Sr", "Sr", "Sr", "Sr", "Sr", "Sr"], "positions_angstrom": [[6.673, 19.849, 5.5], [3.741, 24.928, 5.5], [3.741, 4.613, 5.5], [6.673, 9.692, 5.5], [3.741, 14.77, 5.5], [2.933, 16.17, 5.501], [5.865, 21.248, 5.501], [5.865, 0.933, 5.501], [2.933, 6.012, 5.501], [5.865, 11.091, 5.501], [5.057, 19.848, 5.502], [7.989, 24.927, 5.502], [2.125, 4.612, 5.502], [5.057, 9.691, 5.502], [2.125, 14.77, 5.502], [5.864, 16.929, 5.956], [2.932, 22.008, 5.956], [2.932, 1.693, 5.956], [5.864, 6.772, 5.956], [2.932, 11.85, 5.956], [7.925, 19.126, 6.272], [4.993, 24.204, 6.272], [4.993, 3.889, 6.272], [2.061, 8.968, 6.272], [4.993, 14.047, 6.272], [2.932, 17.616, 6.272], [5.864, 22.694, 6.272], [5.864, 2.379, 6.272], [2.932, 7.458, 6.272], [5.864, 12.537, 6.272], [3.804, 19.126, 6.273], [6.736, 24.204, 6.273], [0.872, 3.889, 6.273], [3.804, 8.968, 6.273], [6.736, 14.047, 6.273], [3.814, 18.113, 7.732], [6.746, 23.192, 7.732], [0.881, 2.876, 7.732], [3.814, 7.955, 7.732], [6.746, 13.034, 7.732], [2.932, 19.64, 7.731], [5.864, 24.719, 7.731], [5.864, 4.404, 7.731], [2.932, 9.483, 7.731], [5.864, 14.561, 7.731], [7.914, 18.113, 7.731], [4.982, 23.192, 7.731], [4.982, 2.877, 7.731], [2.05, 7.955, 7.731], [4.982, 13.034, 7.731], [2.934, 15.234, 8.316], [5.866, 20.313, 8.316], [2.934, 25.392, 8.316], [2.934, 5.076, 8.316], [5.866, 10.155, 8.316], [4.984, 17.437, 8.723], [7.917, 22.516, 8.723], [2.052, 2.201, 8.723], [4.984, 7.28, 8.723], [2.052, 12.358, 8.723], [5.864, 15.913, 8.723], [2.932, 20.992, 8.723], [2.932, 0.677, 8.723], [5.864, 5.756, 8.723], [2.932, 10.834, 8.723], [6.744, 17.437, 8.723], [3.812, 22.516, 8.723], [3.812, 2.201, 8.723], [0.88, 7.28, 8.723], [3.812, 12.358, 8.723], [6.748, 16.421, 10.156], [3.818, 21.495, 10.162], [3.816, 1.178, 10.164], [0.885, 6.261, 10.156], [3.817, 11.335, 10.17], [5.865, 17.954, 10.157], [2.932, 23.027, 10.161], [2.932, 2.713, 10.165], [5.864, 7.793, 10.166], [2.932, 12.87, 10.166], [4.982, 16.42, 10.156], [7.911, 21.494, 10.162], [2.048, 1.178, 10.164], [4.979, 6.261, 10.156], [2.047, 11.334, 10.17], [2.931, 18.609, 10.602], [5.862, 23.69, 10.63], [5.861, 3.381, 10.598], [2.927, 8.466, 10.642], [5.862, 13.554, 10.64], [2.052, 15.748, 11.127], [4.986, 20.83, 11.155], [4.982, 0.497, 11.147], [2.054, 5.596, 11.139], [4.977, 10.655, 11.172], [5.863, 19.297, 11.143], [2.93, 24.367, 11.15], [2.931, 4.065, 11.143], [5.861, 9.129, 11.168], [2.931, 14.226, 11.136], [3.812, 15.749, 11.128], [6.742, 20.83, 11.156], [0.88, 0.498, 11.148], [3.808, 5.596, 11.139], [6.749, 10.654, 11.172], [6.741, 19.799, 12.599], [3.815, 24.871, 12.609], [3.808, 4.58, 12.597], [6.737, 9.643, 12.646], [3.814, 14.746, 12.595], [2.932, 16.269, 12.572], [5.863, 21.322, 12.634], [5.863, 0.992, 12.61], [2.931, 6.115, 12.606], [5.863, 11.177, 12.615], [4.985, 19.801, 12.598], [7.911, 24.872, 12.609], [2.055, 4.581, 12.597], [4.986, 9.644, 12.646], [2.05, 14.748, 12.595], [5.863, 16.892, 12.86], [2.929, 22.006, 12.84], [2.928, 1.696, 12.89], [5.861, 6.679, 12.808], [2.928, 11.92, 12.896], [7.975, 19.099, 13.444], [5.042, 24.147, 13.433], [5.039, 3.868, 13.438], [2.109, 8.955, 13.506], [5.03, 14.042, 13.467], [2.932, 17.685, 13.415], [5.864, 22.707, 13.569], [5.866, 2.46, 13.318], [2.931, 7.512, 13.526], [5.866, 12.62, 13.398], [3.75, 19.1, 13.44], [6.684, 24.147, 13.433], [0.824, 3.866, 13.435], [3.748, 8.959, 13.504], [6.698, 14.041, 13.464], [8.782, 22.377, 16.44], [11.719, 19.851, 15.368], [8.79, 15.598, 15.339], [8.784, 27.54, 16.014], [11.714, 24.688, 16.191], [8.784, 33.974, 15.586], [11.721, 30.505, 15.362], [8.787, 38.597, 16.223], [11.717, 35.986, 16.356], [11.714, 21.941, 19.33], [8.782, 19.116, 19.036], [5.851, 16.388, 18.981], [11.714, 27.768, 19.139], [8.781, 24.93, 19.393], [11.714, 33.183, 19.214], [8.781, 30.567, 18.99], [11.715, 38.949, 19.274], [8.783, 35.991, 19.349], [8.781, 21.992, 22.423], [11.713, 19.171, 22.423], [8.781, 16.349, 22.423], [8.781, 27.636, 22.423], [11.713, 24.814, 22.423], [8.781, 33.278, 22.423], [11.713, 30.457, 22.423], [8.781, 38.922, 22.423], [11.713, 36.1, 22.423], [11.713, 21.992, 25.456], [8.781, 19.171, 25.456], [5.849, 16.349, 25.456], [11.713, 27.636, 25.456], [8.781, 24.814, 25.456], [11.713, 33.278, 25.456], [8.781, 30.457, 25.456], [11.713, 38.922, 25.456], [8.781, 36.1, 25.456]]}, "work_of_adhesion_is_capped": "The calculated work to part is larger than the metal's own work of cohesion, so the work of adhesion is the latter. The work to part is the interface's, and a margin of under about 0.1 J/m² doesn't settle which would break first.", "run_times": ["search of a film's placings with PET-MAD (176 atoms): 180 s on 16 vCPUs (Intel Xeon).", "r²SCAN+rVV10 relaxation of a slab, 5 runs (36 to 176 atoms): 51 to 301 s each on 16 vCPUs (AMD EPYC, Intel Xeon)."]}